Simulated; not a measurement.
{"material": "amorphous SiO₂/largely crystalline HfO₂ with an oxide layer of 50% Mg and 50% Rb", "family": "dipole layers between amorphous silica and largely crystalline hafnia", "design": {"dopant": "Rb", "codopant": "Mg", "share": 50}, "added_cations_1e14_per_cm2": {"Mg": 3.63, "Rb": 3.63}, "method": "Learned potentials made this structure. NEP89 quenched the two films, and PET-MAD relaxed them, and then, with every mass set to 25 u, melted the middle of the stack at 5000 K, held it at 3200 K for 4.5 ps, cooled it to 1400 K in 9 ps and then to 100 K, and relaxed it. r²SCAN at 500 eV (PAW, Γ point, dipole correction) then relaxed it for up to 12 steps, towards 0.12 eV/Å. Atoms tagged 0 stayed where the potentials put them, and those tagged 2 moved as one body. The undoped stacks' and crystalline oxides' values were calculated beforehand in the DFT code, with the same PAW files. A threshold shift is the vacuum step of a blank, which is the same stack with a layer of HfO₂, less this stack's.", "check_against_measurements": "This method missed its check: for six elements, differences between mean shifts were 0.32 V off, where 0.25 was allowed and predicting no change gives 0.44. That supports a large change's direction, and not its size. The other quantities are unchecked. No measured shift was compared for Rb.", "limits": "There is no silicon channel, gate metal or fixed charge, and the layer was put at the interface by hand. The potentials have no explicit long-range electrostatics. PET-MAD's energies favour large dipoles more than r²SCAN's do, so it probably exaggerates differences between layers. The slab's free faces can set its gap. The melt's height is fixed by an assumed volume for each oxide, which the added thickness mostly repeats.", "note": "This is one small glass. Its step scatters from glass to glass by 0.6 to 1.2 V, depending on the layer, so only the mean of many is a prediction. A state's shares are as the DFT code divides it among the atoms, and another division would give other shares.", "zero_of_the_shifts": "The blank only adds HfO₂ to HfO₂, which should shift nothing, yet its vacuum step lies 0.26 ± 0.05 V from that of the stack with no layer, for an unknown cause. So the zero of these shifts is unsure by about that much, and those from the blank were mostly more negative than the measured ones.", "threshold_shift_of_all_cells_V": {"mean": -1.329, "standard_error": 0.092, "cells": 126, "mean_from_the_stack_with_no_layer": -1.071}, "r2SCAN": {"vacuum_step_hafnia_less_silica_eV": 0.125, "slab_gap_eV": 3.442, "highest_filled_state_shares": {"Si": 0.0, "O": 0.94, "Hf": 0.06, "Rb": 0.0, "Mg": 0.0}, "lowest_empty_state_shares": {"Si": 0.28, "O": 0.64, "Hf": 0.02, "Rb": 0.03, "Mg": 0.04}, "threshold_shift_V": -1.285, "largest_force_left_eV_per_angstrom": 0.113, "dopants": {"Mg": {"effective_coordination_number": 3.84, "oxygen_bond_angstrom": 1.981, "share_of_its_oxygens_on_Si": 0.59, "share_of_its_oxygens_on_Hf": 0.47}, "Rb": {"effective_coordination_number": 6.09, "oxygen_bond_angstrom": 2.899, "share_of_its_oxygens_on_Si": 0.75, "share_of_its_oxygens_on_Hf": 0.42}}, "Si_O_Si_bridges": 41, "oxygens_on_one_Si": 14, "O_O_bonds": 0}, "structure_from_the_learned_potentials": {"cell_angstrom": [10.5, 10.5, 29.0], "elements": "Si Si O O Si O Si O Si Si O O O O O O Si O O Si O O Si O O O O O Si O O O O Si O O Si Si O O Si O Si Si O O Si Si O O O O O O Si O O O O O O O Si O O Si O Si Si O O Si O O O O O O Hf O Hf O O O Hf O O O O O O O Hf O O Hf O O O Hf O Hf Hf Hf Hf O Hf O Hf Hf O Hf O O O O O Hf O O Hf Hf O O Hf Hf O O O O O O O O O Hf Hf O O O Hf O Hf Hf O Rb Rb O O Mg Rb Rb O Mg Mg O Mg O", "tags": "01010000111000011101111001001111111001100001110001010110001110011110111022211112211121111122122211112122122121122121211221212111121112221121111211111111111111", "positions_angstrom": [[4.026, 0.804, 6.113], [6.6, 3.864, 11.396], [7.85, 9.579, 5.267], [7.417, 7.381, 9.426], [6.425, 9.243, 6.024], [7.815, 1.216, 8.48], [9.622, 6.257, 5.942], [5.628, 2.714, 8.76], [2.906, 6.673, 9.73], [1.076, 4.722, 11.303], [2.337, 6.208, 15.506], [0.784, 2.546, 5.422], [5.471, 4.987, 5.473], [0.204, 5.222, 5.241], [9.85, 6.064, 7.56], [4.598, 6.732, 9.394], [6.638, 1.735, 9.529], [1.486, 10.315, 9.613], [6.724, 6.075, 7.534], [6.243, 6.277, 9.121], [0.203, 4.589, 9.885], [3.812, 4.297, 10.028], [6.92, 3.653, 14.465], [9.876, 7.841, 5.595], [8.093, 5.905, 5.432], [2.147, 3.504, 11.758], [2.8, 4.302, 5.361], [1.184, 4.244, 7.434], [8.669, 7.967, 10.343], [6.21, 0.538, 10.482], [1.796, 6.33, 8.592], [2.792, 2.165, 8.919], [7.404, 4.145, 12.833], [4.03, 3.266, 8.799], [6.503, 5.117, 10.319], [3.598, 0.368, 7.646], [8.024, 10.09, 8.39], [1.143, 8.98, 10.478], [0.968, 9.588, 11.96], [4.524, 2.376, 5.957], [1.084, 0.961, 5.725], [5.212, 10.276, 5.64], [9.383, 9.387, 5.836], [8.597, 8.127, 14.655], [5.129, 3.235, 11.788], [2.21, 5.902, 11.026], [1.238, 4.073, 5.822], [2.177, 0.593, 8.435], [4.113, 4.438, 7.614], [4.926, 1.941, 16.874], [6.049, 7.687, 5.626], [2.578, 8.198, 10.279], [2.629, 0.649, 5.244], [8.366, 9.597, 9.951], [5.769, 1.169, 15.701], [6.734, 9.429, 7.626], [9.28, 9.691, 7.442], [1.032, 0.646, 7.313], [7.474, 2.694, 10.641], [9.445, 0.754, 12.508], [10.337, 8.049, 10.064], [10.432, 10.447, 5.143], [4.257, 4.004, 6.056], [6.18, 2.177, 14.45], [6.564, 6.731, 19.666], [10.39, 10.15, 13.147], [9.569, 8.802, 13.514], [0.467, 5.274, 8.454], [3.703, 4.117, 11.66], [8.368, 7.289, 11.72], [8.882, 6.555, 14.636], [6.55, 6.152, 5.939], [5.502, 9.839, 23.045], [7.968, 8.42, 21.702], [2.952, 9.963, 23.158], [1.862, 1.618, 17.208], [1.194, 8.243, 17.168], [0.193, 1.261, 21.105], [4.043, 5.347, 14.859], [10.475, 9.991, 23.201], [9.804, 1.416, 22.848], [8.896, 8.159, 18.725], [0.199, 8.26, 21.121], [1.659, 4.66, 17.5], [9.571, 4.754, 22.715], [4.128, 5.136, 17.097], [5.976, 4.83, 14.902], [6.898, 10.16, 19.39], [7.046, 0.544, 16.482], [4.027, 8.122, 17.042], [3.063, 6.62, 23.086], [7.992, 4.568, 21.531], [5.384, 1.478, 19.027], [0.567, 3.079, 22.994], [8.436, 6.446, 23.176], [6.723, 10.024, 21.475], [4.515, 7.331, 14.382], [3.903, 5.188, 12.812], [5.426, 4.912, 21.08], [2.575, 6.67, 17.39], [5.531, 1.364, 21.239], [5.101, 8.452, 18.843], [4.207, 8.303, 22.596], [1.897, 3.075, 21.469], [8.046, 9.756, 17.676], [2.72, 8.33, 21.182], [1.608, 10.026, 21.552], [1.577, 3.024, 19.513], [4.259, 1.116, 22.849], [0.703, 1.347, 18.741], [1.185, 6.597, 19.277], [9.629, 8.095, 22.753], [0.376, 6.506, 23.057], [5.286, 8.577, 20.921], [2.797, 4.868, 21.241], [7.1, 2.407, 18.751], [5.784, 1.807, 23.857], [5.144, 5.137, 19.007], [9.185, 5.281, 18.051], [8.654, 3.026, 23.557], [6.933, 6.395, 21.658], [0.324, 4.617, 18.932], [8.042, 0.936, 22.127], [0.226, 4.836, 21.036], [4.326, 5.004, 22.75], [5.382, 8.563, 15.55], [4.384, 10.287, 18.768], [1.411, 10.05, 19.523], [6.585, 8.259, 17.319], [3.483, 3.08, 22.919], [9.972, 10.437, 17.862], [3.932, 6.744, 19.131], [0.778, 0.028, 14.429], [5.555, 6.832, 23.032], [2.737, 1.212, 21.327], [1.69, 6.53, 21.488], [8.068, 3.6, 17.531], [4.904, 10.45, 15.058], [6.015, 4.359, 23.536], [4.303, 3.212, 19.01], [3.168, 3.186, 17.123], [8.156, 3.475, 15.493], [0.306, 8.447, 18.923], [6.844, 2.873, 22.617], [0.06, 5.069, 12.449], [3.015, 1.263, 13.497], [1.65, 7.4, 13.413], [6.679, 4.999, 17.76], [9.84, 2.832, 18.284], [7.775, 6.661, 18.102], [5.535, 8.262, 11.948], [0.378, 3.951, 14.995], [7.049, 8.518, 14.4], [7.976, 0.634, 11.403], [0.375, 9.732, 16.131], [3.21, 3.48, 15.184], [8.83, 5.827, 12.875], [9.049, 8.898, 16.026]]}, "structure_after_r2SCAN": {"cell_angstrom": [10.5, 10.5, 29.0], "elements": "Si Si O O Si O Si O Si Si O O O O O O Si O O Si O O Si O O O O O Si O O O O Si O O Si Si O O Si O Si Si O O Si Si O O O O O O Si O O O O O O O Si O O Si O Si Si O O Si O O O O O O Hf O Hf O O O Hf O O O O O O O Hf O O Hf O O O Hf O Hf Hf Hf Hf O Hf O Hf Hf O Hf O O O O O Hf O O Hf Hf O O Hf Hf O O O O O O O O O Hf Hf O O O Hf O Hf Hf O Rb Rb O O Mg Rb Rb O Mg Mg O Mg O", "tags": "01010000111000011101111001001111111001100001110001010110001110011110111022211112211121111122122211112122122121122121211221212111121112221121111211111111111111", "positions_angstrom": [[4.026, 0.804, 6.113], [6.685, 3.955, 11.391], [7.85, 9.579, 5.267], [7.468, 7.406, 9.404], [6.425, 9.243, 6.024], [7.815, 1.216, 8.48], [9.622, 6.257, 5.942], [5.628, 2.714, 8.76], [2.931, 6.721, 9.662], [1.156, 4.803, 11.322], [2.601, 6.491, 15.5], [0.784, 2.546, 5.422], [5.471, 4.987, 5.473], [0.204, 5.222, 5.241], [9.85, 6.064, 7.56], [4.627, 6.764, 9.344], [6.67, 1.777, 9.547], [1.441, 10.36, 9.595], [6.724, 6.075, 7.534], [6.272, 6.319, 9.111], [0.268, 4.619, 9.91], [3.864, 4.32, 10.035], [7.132, 3.856, 14.426], [9.876, 7.841, 5.595], [8.093, 5.905, 5.432], [2.255, 3.639, 11.833], [2.8, 4.302, 5.361], [1.184, 4.244, 7.434], [8.703, 8.008, 10.338], [6.263, 0.609, 10.545], [1.81, 6.331, 8.55], [2.801, 2.176, 8.918], [7.557, 4.273, 12.775], [4.04, 3.278, 8.816], [6.541, 5.183, 10.3], [3.598, 0.368, 7.646], [8.024, 10.09, 8.39], [1.183, 9.012, 10.45], [1.126, 9.628, 11.93], [4.524, 2.376, 5.957], [1.084, 0.961, 5.725], [5.212, 10.276, 5.64], [9.383, 9.387, 5.836], [8.793, 8.346, 14.632], [5.218, 3.361, 11.832], [2.273, 5.984, 10.988], [1.238, 4.073, 5.822], [2.177, 0.593, 8.435], [4.113, 4.438, 7.614], [5.189, 2.216, 16.853], [6.049, 7.687, 5.626], [2.61, 8.258, 10.147], [2.629, 0.649, 5.244], [8.377, 9.622, 9.946], [5.98, 1.411, 15.676], [6.734, 9.429, 7.626], [9.28, 9.691, 7.442], [1.032, 0.646, 7.313], [7.519, 2.773, 10.611], [9.639, 0.892, 12.364], [10.367, 8.088, 10.063], [10.432, 10.447, 5.143], [4.257, 4.004, 6.056], [6.388, 2.396, 14.412], [6.872, 7.058, 19.613], [10.562, 10.302, 13.063], [9.714, 8.975, 13.431], [0.467, 5.274, 8.454], [3.807, 4.264, 11.683], [8.4, 7.364, 11.727], [9.077, 6.77, 14.639], [6.55, 6.152, 5.939], [5.829, 10.192, 23.01], [8.294, 8.772, 21.667], [3.279, 10.315, 23.123], [2.139, 1.943, 17.172], [1.468, 8.548, 17.134], [0.509, 1.619, 21.066], [4.28, 5.6, 14.846], [10.802, 10.343, 23.166], [10.13, 1.769, 22.813], [9.187, 8.482, 18.692], [0.519, 8.59, 21.08], [1.979, 4.978, 17.503], [9.897, 5.106, 22.68], [4.442, 5.445, 17.052], [6.223, 5.074, 14.82], [7.219, 10.504, 19.352], [7.271, 0.761, 16.398], [4.296, 8.438, 17.043], [3.39, 6.973, 23.051], [8.318, 4.921, 21.496], [5.714, 1.781, 19.004], [0.894, 3.432, 22.96], [8.763, 6.798, 23.141], [7.05, 10.377, 21.44], [4.757, 7.588, 14.383], [4.048, 5.409, 12.764], [5.766, 5.235, 21.043], [2.852, 6.986, 17.381], [5.858, 1.716, 21.204], [5.406, 8.749, 18.835], [4.533, 8.655, 22.562], [2.223, 3.428, 21.434], [8.327, 10.055, 17.64], [3.046, 8.682, 21.147], [1.935, 10.378, 21.517], [1.879, 3.344, 19.475], [4.585, 1.469, 22.814], [0.981, 1.674, 18.705], [1.491, 6.933, 19.236], [9.956, 8.448, 22.718], [0.703, 6.858, 23.022], [5.63, 8.905, 20.896], [3.124, 5.22, 21.206], [7.442, 2.666, 18.628], [6.111, 2.159, 23.822], [5.458, 5.45, 18.977], [9.5, 5.602, 17.995], [8.981, 3.378, 23.522], [7.259, 6.747, 21.624], [0.624, 4.943, 18.911], [8.369, 1.288, 22.092], [0.551, 5.184, 20.999], [4.653, 5.356, 22.716], [5.612, 8.843, 15.541], [4.708, 10.597, 18.771], [1.684, 10.387, 19.488], [6.861, 8.554, 17.285], [3.81, 3.433, 22.885], [10.246, 10.762, 17.79], [4.232, 7.04, 19.119], [0.954, 0.21, 14.328], [5.882, 7.185, 22.998], [3.063, 1.564, 21.293], [2.017, 6.882, 21.453], [8.382, 3.921, 17.465], [5.085, 10.713, 15.039], [6.342, 4.711, 23.502], [4.631, 3.523, 18.99], [3.458, 3.488, 17.139], [8.4, 3.708, 15.422], [0.596, 8.776, 18.895], [7.171, 3.226, 22.582], [0.152, 5.189, 12.464], [3.208, 1.472, 13.523], [1.692, 7.48, 13.412], [6.99, 5.293, 17.724], [10.147, 3.172, 18.233], [8.083, 6.972, 18.051], [5.617, 8.268, 11.936], [0.646, 4.255, 15.065], [7.258, 8.766, 14.358], [8.039, 0.703, 11.454], [0.608, 9.994, 16.079], [3.458, 3.751, 15.184], [8.936, 5.956, 12.914], [9.291, 9.144, 15.973]]}, "run_times": ["melt and quench of 2 cells with the learned potential PET-MAD, 64 runs (158 atoms): 4,064 to 5,571 s each on 4 vCPUs (AMD EPYC).", "r²SCAN relaxation, 126 runs (158 atoms): 115 to 1,168 s each on 16 vCPUs (AMD EPYC, Intel Xeon).", "HSE06 single point, 4 runs (158 atoms): 514 to 966 s each on 16 vCPUs (AMD EPYC, Intel Xeon)."]}